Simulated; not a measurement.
{"formula": "ZrPd7As2", "space_group": "I4/mmm", "property": "electric field gradients and quadrupole couplings", "method": {"name": "r²SCAN", "program": "dft", "known_error": "In our tests on 74 crystals, 83 quadrupole couplings of various elements lay typically 10% from the measured ones, and within 25% four times in five, though small ones can be far off."}, "notes": ["The gradients are for atoms at rest. Vzz is the tensor's principal value of largest size. A coupling is the size of eQVzz/h, for the isotope's tabulated quadrupole moment Q (Stone, IAEA, INDC(NDS)-0833, 2021). A site's number counts its element's sites in the structure's order."], "caution": "Some of these results are doubtful; see the notes after them.", "values": {"sites": {"Zr": {"Vzz_1e21_V_per_m2": -0.23, "asymmetry": 0.0, "isotope": "91Zr", "quadrupole_coupling_size_MHz": 0.983, "highest_NQR_line_MHz": 0.295}, "Pd1": {"Vzz_1e21_V_per_m2": null}, "Pd2": {"Vzz_1e21_V_per_m2": null}, "Pd3": {"Vzz_1e21_V_per_m2": null}, "As": {"Vzz_1e21_V_per_m2": 3.8, "asymmetry": 0.0, "Vzz_axis": "along c", "isotope": "75As", "quadrupole_coupling_size_MHz": 28.6, "highest_NQR_line_MHz": 14.3}}}, "structure": {"cell": {"a": 4.071, "c": 19.907}, "sites": [["Zr", "2a", 0, 0, 0], ["Pd", "2b", 0, 0, 0.5], ["Pd", "4d", 0, 0.5, 0.25], ["Pd", "8g", 0, 0.5, 0.0987], ["As", "4e", 0, 0, 0.3255]], "relaxed_in": "r²SCAN", "starting_structure": "a calculated one from the Alexandria database"}, "ground_state": {"method": "r²SCAN", "program": "dft", "energy_above_hull_meV_per_atom": 12, "magnetic_order": "none"}, "notes_on_the_results": {"notes": ["In 10²¹ V/m², Vzz comes out as −6.25 (asymmetry 0.00) at Pd1, +2.04 (asymmetry 0.00) at Pd2 and −2.59 (asymmetry 0.54) at Pd3. That isn't given as a value, since it's what is left of large parts that cancel, on which our codes have disagreed.", "By Löwdin's projections, As's p orbital along the axis of Vzz holds 1.16 electrons, and the two across it 1.22 each on average. These counts move charge from anions to cations, so they compare only between sites with like neighbours, and to about 0.03 electron. In our tests an imbalance of under 0.2 electron followed the gradient poorly.", "At Zr, a coarser mesh of k-points may change the gradient by up to a quarter, or by 0.04 × 10²¹ V/m² where it is small."]}, "run_times": {"this_property": ["r²SCAN single point with electric field gradients (10 atoms, 2,352 k-points): 14 s on 16 vCPUs (AMD EPYC).", "r²SCAN single point with electric field gradients (10 atoms, 1,152 k-points): 29 s on 4 vCPUs (AMD EPYC).", "r²SCAN single point (10 atoms, 576 k-points): 25 s on 4 vCPUs (AMD EPYC).", "Together these used 7.3 vCPU-minutes."]}}